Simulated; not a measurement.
{"material": "amorphous Zn₇₇Sn₁₃Al₁₀ oxide", "family": "amorphous oxide semiconductors", "design": {"base": "Zn", "second": "Sn", "second_percent": 13, "third": "Al", "third_percent": 10, "fourth": null, "fourth_percent": 0}, "nominal_atomic_percent": {"Al": 4.59, "O": 54.13, "Sn": 5.96, "Zn": 35.32}, "method": "One cell of this glass, which learned potentials quenched from the melt and DFT then relaxed. One cell's values scatter about the glass's. Springs kept the hot anions from pairing. So fast a quench leaves more disorder than a real glass has, and the composition may really crystallise or unmix. VASP then calculated the cells in r²SCAN+rVV10 at one k-point, without spin. A cell counts as relaxed if no force is over 0.15 eV/Å. A learned potential proposes how the ions follow a strain or a field, and directions in which it slides are pinned. That can leave one cell's modulus a fifth too high. The moduli are Voigt's averages, an upper bound. Neighbours are counted within 1.32 times the cation's usual distance to its three nearest anions, and their means are over the cations. The mean bond length averages each kind of bond's median. The formation energy is from the elements' crystals and molecules, whose runs had their own cutoff and k-meshes, with no correction. The electrons' responses are plain r²SCAN's. The spectrum is of independent electrons on a finer mesh, with the empty bands raised by HSE06's shift. Tauc's line is fitted where α is 30,000 to 200,000 per cm, and no gap is given where it ends well below the cells' lowest transitions. The index is at 633 nm, from ε∞ in a finite field, with that spectrum's dispersion.", "check_against_measurements": {"summary": "Against measurements on dense films and bulk glasses of oxides and oxynitrides, this method's mean error, and its root-mean-square error in a change, were: density 1% low and 5% (45 cases); Young's modulus 18% low and 21% (29 cases); index 1% high and 3% (34 cases); dielectric constant κ 3% low and 37% (76 cases); Tauc gap 13% low and 23% (31 cases, and 1 with no value). Over amorphous materials of all sorts, they were 1% high and 2% for 50 bond lengths, and 1% high and 13% for 53 coordination numbers. No formation energy or thermal conductivity was compared.", "properties": {"density": {"bar": "met", "least_change_taken_as_resolved": "12%"}, "Young's modulus": {"bar": "missed, with an error in a change of 21% (23% among films), against a bar of 11% and 64% for predicting no change", "least_change_taken_as_resolved": "26%"}, "refractive index": {"bar": "missed, with an error in a change of 4.1% among films, against a bar of 3.5% and 19% for predicting no change", "least_change_taken_as_resolved": "7%"}, "dielectric constant κ": {"bar": "missed, with an error in a change of 37% (45% among films), against a bar of 15% and 90% for predicting no change", "least_change_taken_as_resolved": "57%"}, "mean bond length": {"bar": "missed, with an error in a change of 2.7% among films, against a bar of 2% and 22% for predicting no change", "least_change_taken_as_resolved": "4%"}, "mean coordination number": {"bar": "missed, with an error in a change of 13% (15% among films), against a bar of 10% and 69% for predicting no change", "least_change_taken_as_resolved": "17%"}}}, "atoms_in_the_cell": {"Al": 4, "O": 52, "Sn": 6, "Zn": 34}, "density_g_per_cm3": 5.483, "youngs_modulus_gpa": 87.391, "mean_coordination": 4.386, "mean_bond_length_angstrom": 1.982, "formation_energy_ev_per_atom": -1.749, "bulk_modulus_gpa": 90.718, "shear_modulus_gpa": 32.622, "failures": [], "structure_from_the_learned_potential": {"cubic_cell_side_angstrom": 10.6, "positions_angstrom": {"Al": [[5.048, 5.109, 7.205], [1.068, 2.862, 3.746], [5.434, 0.935, 0.14], [3.228, 9.451, 0.175]], "O": [[3.265, 4.243, 7.671], [10.072, 10.26, 5.507], [4.031, 6.653, 7.073], [5.556, 6.278, 2.316], [4.2, 1.14, 3.155], [7.782, 9.238, 9.936], [7.869, 0.077, 7.021], [5.512, 4.159, 8.735], [10.382, 3.789, 0.042], [9.534, 9.985, 2.591], [2.036, 2.436, 9.195], [3.042, 5.076, 0.013], [2.089, 9.31, 3.081], [7.205, 0.263, 3.924], [5.335, 1.096, 5.915], [2.7, 0.847, 6.623], [2.318, 3.026, 5.013], [9.44, 4.794, 7.685], [1.906, 3.092, 2.251], [1.251, 5.391, 6.095], [7.459, 8.295, 4.847], [0.328, 10.183, 8.294], [8.304, 2.469, 5.353], [1.877, 8.397, 6.139], [8.281, 2.786, 9.095], [0.592, 1.184, 3.759], [8.483, 6.258, 9.95], [4.418, 2.359, 0.448], [8.912, 2.172, 2.602], [3.309, 9.258, 9.009], [0.657, 6.156, 1.404], [7.006, 1.205, 0.942], [7.69, 5.57, 4.339], [4.685, 10.106, 0.94], [5.369, 7.173, 10.063], [6.396, 3.26, 3.488], [9.822, 0.91, 0.219], [0.04, 7.626, 3.938], [4.99, 4.389, 5.543], [7.614, 8.179, 1.929], [8.181, 4.343, 1.495], [2.035, 0.149, 0.62], [5.55, 9.248, 7.255], [1.065, 7.002, 8.744], [2.89, 7.871, 0.896], [10.343, 3.995, 4.112], [4.892, 8.915, 4.384], [5.434, 0.812, 9.027], [0.042, 2.409, 7.091], [9.387, 7.57, 6.851], [6.689, 5.861, 7.299], [3.072, 6.444, 3.941]], "Sn": [[8.371, 3.908, 3.516], [7.156, 7.52, 0.135], [6.376, 9.938, 5.531], [3.784, 3.514, 9.533], [8.705, 2.545, 0.538], [9.166, 0.816, 4.074]], "Zn": [[10.283, 4.185, 6.052], [4.74, 7.889, 8.379], [3.605, 1.481, 4.967], [8.939, 8.249, 3.426], [1.675, 7.258, 2.81], [1.671, 6.802, 10.493], [2.139, 2.745, 7.111], [4.174, 0.19, 7.697], [1.68, 8.812, 8.023], [6.148, 1.492, 2.778], [3.563, 7.713, 5.353], [3.035, 1.695, 1.646], [9.367, 9.439, 7.227], [3.949, 9.811, 2.918], [8.564, 1.927, 7.275], [4.25, 6.39, 0.964], [2.255, 5.933, 7.639], [2.879, 4.86, 4.93], [5.668, 5.1, 3.808], [0.869, 0.868, 9.751], [10.383, 3.437, 8.779], [1.436, 4.336, 0.972], [0.777, 10.52, 2.121], [0.999, 9.343, 4.646], [0.339, 7.015, 5.715], [6.821, 10.176, 8.582], [9.552, 5.51, 0.83], [8.472, 10.198, 0.931], [6.199, 7.763, 3.328], [7.772, 6.678, 5.982], [9.749, 6.55, 8.438], [6.208, 2.735, 5.398], [0.78, 0.607, 6.655], [7.527, 4.607, 8.561]]}}, "structure_relaxed_by_dft": {"cubic_cell_side_angstrom": 10.548, "positions_angstrom": {"Al": [[5.027, 5.091, 7.178], [1.068, 2.863, 3.73], [5.414, 0.933, 0.137], [3.225, 9.399, 0.169]], "O": [[3.279, 4.219, 7.638], [10.019, 10.202, 5.484], [4.001, 6.619, 7.029], [5.565, 6.258, 2.268], [4.187, 1.123, 3.133], [7.748, 9.163, 9.867], [7.82, 0.087, 6.982], [5.509, 4.146, 8.709], [10.326, 3.772, 0.053], [9.49, 9.922, 2.586], [2.018, 2.434, 9.145], [3.023, 5.056, 0.004], [2.075, 9.276, 3.055], [7.172, 0.276, 3.903], [5.308, 1.104, 5.892], [2.673, 0.826, 6.583], [2.315, 3.007, 4.992], [9.383, 4.756, 7.657], [1.927, 3.099, 2.252], [1.247, 5.329, 6.074], [7.437, 8.273, 4.826], [0.304, 10.117, 8.275], [8.265, 2.498, 5.331], [1.869, 8.351, 6.098], [8.231, 2.754, 9.064], [0.593, 1.187, 3.731], [8.423, 6.204, 9.9], [4.415, 2.359, 0.469], [8.865, 2.173, 2.591], [3.293, 9.202, 8.96], [0.646, 6.142, 1.399], [6.983, 1.192, 0.928], [7.652, 5.59, 4.289], [4.697, 10.034, 0.919], [5.323, 7.109, 10.005], [6.348, 3.263, 3.463], [9.793, 0.896, 0.245], [0.05, 7.56, 3.923], [4.967, 4.384, 5.515], [7.589, 8.154, 1.904], [8.105, 4.33, 1.477], [2.05, 0.151, 0.61], [5.516, 9.204, 7.216], [1.043, 6.959, 8.7], [2.882, 7.832, 0.905], [10.292, 3.998, 4.073], [4.875, 8.874, 4.362], [5.385, 0.834, 8.974], [0.035, 2.391, 7.059], [9.34, 7.525, 6.819], [6.649, 5.868, 7.284], [3.102, 6.399, 3.891]], "Sn": [[8.316, 3.907, 3.497], [7.098, 7.462, 0.135], [6.348, 9.904, 5.506], [3.783, 3.492, 9.493], [8.658, 2.528, 0.539], [9.124, 0.814, 4.055]], "Zn": [[10.199, 4.151, 6.015], [4.733, 7.838, 8.332], [3.585, 1.458, 4.933], [8.905, 8.179, 3.41], [1.679, 7.229, 2.795], [1.661, 6.786, 10.439], [2.137, 2.745, 7.056], [4.136, 0.18, 7.653], [1.666, 8.763, 7.978], [6.114, 1.491, 2.762], [3.561, 7.676, 5.32], [3.02, 1.684, 1.647], [9.302, 9.383, 7.209], [3.935, 9.742, 2.886], [8.512, 1.925, 7.255], [4.217, 6.337, 0.972], [2.238, 5.894, 7.615], [2.877, 4.843, 4.917], [5.607, 5.09, 3.771], [0.868, 0.867, 9.7], [10.354, 3.413, 8.743], [1.427, 4.321, 0.967], [0.759, 10.473, 2.081], [0.988, 9.297, 4.614], [0.338, 6.959, 5.701], [6.776, 10.133, 8.548], [9.496, 5.491, 0.85], [8.415, 10.119, 0.933], [6.188, 7.726, 3.32], [7.728, 6.654, 5.955], [9.682, 6.517, 8.41], [6.171, 2.745, 5.383], [0.763, 0.594, 6.636], [7.49, 4.594, 8.548]]}}, "run_times": ["melt and quench on the learned potential PET-MAD-S 1.6 (with VASP's single points, to correct its pressure), 6 runs (96 to 100 atoms): 2,704 to 6,824 s each on 16 vCPUs (AMD EPYC, Intel Xeon).", "r²SCAN+rVV10 relaxation in VASP, 6 runs (96 to 100 atoms): 575 to 3,030 s each on 16 vCPUs (AMD EPYC, Intel Xeon).", "r²SCAN response to a field in VASP, 4 runs (96 to 100 atoms): 1,935 to 4,406 s each on 16 vCPUs (AMD EPYC).", "r²SCAN+rVV10 force constants in VASP, 4 runs (96 to 100 atoms): 1,514 to 1,750 s each on 16 vCPUs (AMD EPYC, Intel Xeon).", "r²SCAN+rVV10 elastic constants in VASP, 6 runs (96 to 100 atoms): 1,754 to 4,713 s each on 16 vCPUs (AMD EPYC, Intel Xeon).", "HSE06 levels in VASP, 4 runs (96 to 100 atoms): 269 to 387 s each on 16 vCPUs (AMD EPYC).", "r²SCAN optical spectrum in VASP, 4 runs (96 to 100 atoms): 1,417 to 2,232 s each on 16 vCPUs (AMD EPYC)."]}